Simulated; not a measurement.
{"formula": "K2B4O5(OH)4·H2O", "space_group": "P-1", "property": "Bader charges", "method": {"name": "r²SCAN, with Bader's analysis of the density", "program": "our DFT code", "known_error": "In our tests on over 100 crystals, our DFT code's and VASP's mean charges of an element differed by 0.01 e in the median, and by about 0.3 e at most, in perchlorates, where our DFT code's match a calculation with all the electrons."}, "notes": ["Sites are numbered by element in the order of the structure's list, and are given only where an element's atoms differ by 0.05 e or more.", "A Bader charge is not an oxidation state: in a salt it's usually smaller, and in an alloy it also counts how the atoms share the space.", "Our own script averages the atoms' charges, and gives any maximum of the density on a bond between two like atoms of a non-metal or metalloid to those atoms.", "The remaining notes are on the crystal's structure and ground state.", "The gap in r²SCAN is typically 20 to 30% too narrow, by our tests."], "values": {"mean_charges_e": {"K": 0.89, "H": 0.62, "B": 2.42, "O": -1.52}, "charges_of_unlike_sites_e": {"O1": -1.45, "O2": -1.63, "O3": -1.63, "O4": -1.44, "O5": -1.47, "O6": -1.62, "O7": -1.45, "O8": -1.62, "O9": -1.6, "O10": -1.27}, "mean_basin_volumes_Å3": {"K": 19.8, "H": 1.8, "B": 1.4, "O": 16.5}}, "structure": {"cell": {"a": 7.136, "b": 7.817, "c": 8.952, "alpha": 68.41, "beta": 87.21, "gamma": 74.48}, "sites": [["K", "2i", 0.0923, 0.1206, 0.2012], ["K", "2i", 0.2058, 0.5947, 0.1979], ["H", "2i", 0.0989, 0.7661, 0.505], ["H", "2i", 0.3502, 0.6601, 0.8337], ["H", "2i", 0.3676, 0.9196, 0.0624], ["H", "2i", 0.3662, 0.6426, 0.5208], ["H", "2i", 0.4415, 0.2219, 0.3579], ["H", "2i", 0.4933, 0.1082, 0.2395], ["B", "2i", 0.1528, 0.2332, 0.5693], ["B", "2i", 0.2616, 0.1152, 0.8528], ["B", "2i", 0.2917, 0.4335, 0.8254], ["B", "2i", 0.4625, 0.2655, 0.6496], ["O", "2i", 0.0202, 0.2624, 0.4482], ["O", "2i", 0.1171, 0.1437, 0.7257], ["O", "2i", 0.2047, 0.2902, 0.8969], ["O", "2i", 0.2561, 0.9469, 0.9896], ["O", "2i", 0.2586, 0.582, 0.8804], ["O", "2i", 0.3137, 0.2974, 0.5229], ["O", "2i", 0.3475, 0.7518, 0.4183], ["O", "2i", 0.4123, 0.4344, 0.7007], ["O", "2i", 0.4577, 0.0978, 0.7891], ["O", "2i", 0.4556, 0.2373, 0.2453]], "relaxed_in": "r²SCAN", "starting_structure": "a measured one from the Crystallography Open Database"}, "ground_state": {"method": "r²SCAN", "program": "our DFT code", "energy_above_hull_meV_per_atom": 0, "magnetic_order": "none"}, "run_times": {"this_property": ["Our DFT code, r²SCAN single point with Bader charges (44 atoms, 96 k-points): 27 s on 16 vCPUs (AMD EPYC)."]}}